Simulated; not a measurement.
{"formula": "CsTbS2", "space_group": "P6_3/mmc", "property": "effective masses", "method": {"name": "r²SCAN+rVV10 without spin–orbit coupling or phonons, as the bare bands' conductivity masses, averaged over each edge's carriers at 300 K", "program": "Our DFT code and BoltzTraP2 26.3.1", "known_error": "We have no test with 4f electrons in the core, and in our tests against HSE06 with spin–orbit coupling, r²SCAN's mean masses were 8% off for the electrons of 12 semiconductors and 13% off for the holes of nine, which were mostly too light."}, "notes": ["A carrier's mass is the harmonic mean over directions.", "The distance to the next band is the least at one k-point, among the states within 0.1 eV of the edge.", "Real 4f levels, which are left out, can lie within the gap, and then take the place of a band edge.", "Spin–orbit coupling splits a degenerate valence top, and can make the holes' density-of-states mass lighter.", "The remaining notes are on the crystal's structure and ground state.", "Tb is calculated as trivalent, with its 4f electrons held in the core, so their moment and levels are left out. Its PAW file is pslibrary's, regenerated with an added f projector that was set by agreement with VASP.", "The gap in r²SCAN+rVV10 is usually too narrow, but the 4f levels that are left out, above all Pr's and Tb's, can really lie inside a wide gap, and make the real one narrower still."], "values": {"electron_mass_mₑ": 0.5, "electron_masses_by_direction_mₑ": {"in the ab plane": 0.47, "along c": 0.56}, "electron_density_of_states_mass_mₑ": 1.2, "effective_density_of_conduction_states_at_300_K_per_cm3": 3.2e+19, "conduction_bottom_at": "M", "distance_to_the_next_conduction_band_eV": 0.32, "hole_mass_mₑ": 1.3, "hole_masses_by_direction_mₑ": {"in the ab plane": 0.88, "along c": 10}, "hole_density_of_states_mass_mₑ": 3.7, "effective_density_of_valence_states_at_300_K_per_cm3": 1.8e+20, "valence_top_at": "Γ", "distance_to_the_next_valence_band_eV": 0.0}, "structure": {"cell": {"a": 4.073, "c": 16.015}, "sites": [["Cs", "2c", "1/3", "2/3", 0.25], ["Tb", "2a", 0, 0, 0], ["S", "4f", "1/3", "2/3", 0.592]], "relaxed_in": "r²SCAN+rVV10", "starting_structure": "a calculated one from the Materials Project"}, "ground_state": {"method": "r²SCAN+rVV10", "program": "our DFT code", "energy_above_hull_meV_per_atom": 0, "magnetic_order_without_4f_moments": "none"}, "notes_on_the_results": {"notes": ["Two bands meet at the valence top."]}, "run_times": {"this_property": ["Our DFT code, r²SCAN+rVV10 single point with band energies, 2 runs (8 atoms, 72 k-points): 5 s (bands at 28 k-points) and 9 s (bands at 64 k-points) on 4 vCPUs (AMD EPYC).", "Our DFT code, r²SCAN+rVV10 single point with band energies, 4 runs (8 atoms, 72 k-points): from 9 s (bands at 182 k-points) to 17 s (bands at 320 k-points) on 16 vCPUs, summing to 53 s.", "BoltzTraP2, band interpolation and Boltzmann transport (8 atoms, 8 bands, 363 irreducible k-points): 40 s on 4 vCPUs (AMD EPYC).", "Together these used 18 vCPU-minutes."]}}